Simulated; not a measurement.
{"series": "Guests put into the same voids of amorphous Ti₄₂Si₈N₅₀, in which only the guest changes", "guest": "Cu", "host": "amorphous Ti₄₂Si₈N₅₀", "what": "One extra Cu atom, put in turn into each cell's roomiest void and the roomiest that lies 4.5 Å or more from that, and the lowest way that was found out of the place in which it comes to rest. That can be the site of a host atom, which it has pushed away. These are single hops, often uphill or with neighbours moving too, and not a path across the film.", "method": "Plane-wave PAW DFT in our DFT code, in neutral cells at the host's own lattice, with a Gaussian smearing of 0.1 eV and no vibrational terms. r²SCAN relaxed the atoms to about 0.025 eV/Å, and ran climbing-image elastic bands to 0.06, at the one k-point (¼, ¼, ¼) and without the program's default test that a top has only one unstable direction. Its energies are single points with a search for lower electronic states, on a shifted 2×2×2 mesh, with a smooth cutoff centred on 510 eV, and are extrapolated to no smearing. PBEsol and RPBE have the same structures, scaled to the host's volume in that functional, with no relaxation or search of their own, so a very low barrier can come out negative. They start from r²SCAN's state, or for a foreign guest from V to Ni afresh, with a moment on it.", "search": "The learned potential PET-MAD-S 1.6 let the guest fall, up to six times, to any lower state that it found within 2 Å or behind a barrier under 0.3 eV. It then pulled it in up to 16 directions until it rested in a well 2 Å or more away, and relaxed up to six of those paths. r²SCAN ran up to four of the lowest. From r²SCAN's start, another learned potential then made bands to up to 32 points around the guest, and r²SCAN ran up to three of the lowest. Where r²SCAN met a lower start, both searches proposed again from there, for up to six rounds in all. r²SCAN's lowest band from the last start that moves the guest 1.8 Å or more is given, with any that ends in a well preferred.", "definitions": "The solution energy is the cell's with the guest, less the host's and that of an atom of the guest's element. Where the host relaxed to a lower state once the guest was taken out, that state is the reference (host_settled_by_eV). The barrier is the path's top over its start, and the top over the element is the sum of those two. Any settling of the glass along the path counts in its top and end. An element's reference is its crystal, relaxed in each functional: face-centred cubic Cu. A rate is (kT/h) exp(−barrier/kT), with that prefactor assumed, for a guest that is already at the start. It ignores the hop back, and so is no rate of diffusion. Neighbours lie within 0.45 Å of the sum of the two covalent radii. Charges and volumes are Bader's, and are null where the program warned of unstable basins at or beside the guest, and for Be, whose charges proved erratic. Moments are Hirshfeld's, and in a host that is otherwise no magnet a small one on the cell alone may be an artefact. atoms_near lists those within 3.6 Å of the guest, by their x, y and z from it in Å. band is at the one k-point, and gives each image's distance of the guest from its start in Å, and its energy in eV. Of the other bands, an unfinished one was usually stopped as too high, so its top is no saddle, and one to no well ends under 0.05 eV below its top. band's_warnings are the program's own codes. estimated_change_at_a_relaxed_volume_eV comes from the pressures and the bulk modulus, and isn't included in any value.", "lab_check": "This missed its check. It rests on three loose measurements of Cu's activation energy, with a mark of 25% on average. The last probably includes the energy of solution, and our mean top over the element is 58% under it. We found no value that we could use for amorphous Ta–N, Ta–Si–N, Ti–Si–N, W–N or a carbide. In 32 scored cases in metallic glasses the same barrier was on average 53% off, and too low in all. So these single hops' barriers and rates shouldn't be taken for those of long-range diffusion. No solution energy was checked.", "known_errors": "Sites differ, so in nitrides and carbides a case's mean solution energy has a standard error of about 0.24 eV (34% of its typical size), and its mean barrier one of 0.23 eV (18%). In other hosts those are 0.16 eV (26%) and 0.18 eV (16%). A missed path leaves a barrier too high, and a missed site leaves a solution energy too high and usually its barrier too low. A settling of the glass that no run exposed counts as binding, and leaves a solution energy too low. The later rounds of the search lowered the first round's top by over 0.1 eV in 161 of 791 voids. In 5% of hops the motion across the top is chiefly the host's, so the barrier of the guest's own step may differ. In 15 cases, a search twice as hard from another seed moved 90 solution energies by a mean of 0.24 eV (31% of their mean size): 22 down and 14 up by over 0.1 eV, and at worst by 2.0. It moved 88 barriers by a mean of 0.29 eV (22% of their mean size): 22 down and 24 up by over 0.1 eV, and at worst by 2.5. It moved those 15 cases' mean barriers by a mean of 0.16 eV (12% of their mean size). Going from the one k-point to the mesh moved 1309 barriers of voids and vacancies by a mean of 0.05 eV (5% of their mean size), and a 3×3×3 mesh then moved 16 voids' barriers by a mean of 0.02 eV (1% of their mean size). VASP's r²SCAN, on the same structures, differed from 23 barriers by a mean of 0.005 eV (0.5% of their mean size). The test of a top's order left 13 voids' barriers unchanged, 12 of them in metallic glasses. Three more, in trial cells of nitrides, gave no comparison, as the repeat found a lower start. No larger cell was tried.", "the_host": {"cells": "3 periodic cells with no surface, chosen from four or five for a low energy and no strong Bragg peak, though so small a cell can be partly ordered or demixed. Learned potentials quenched them from the melt (NEP89, under 1 GPa, at about 100 and 400 K/ps; PET-MAD-S 1.6 at about 200 K/ps), with springs to keep hot anions from pairing. The learned PET-MAD-S 1.6 annealed each briefly and kept whichever of 560 or more local disturbances, swaps of unlike atoms among them, lowered it, and r²SCAN relaxed it to about zero stress. Such a glass can still settle further, and a deposited film can be more porous, less pure or crystalline.", "atoms_in_a_cell": {"N": 60, "Si": 10, "Ti": 50}, "in_r²SCAN_without_spin": {"density_g_cm3": 4.37, "one_cell's_rough_bulk_modulus_GPa": 180, "states_at_the_Fermi_level_per_eV_and_atom": 0.34, "mean_Bader_charges_e": {"N": -1.82, "Si": 1.97, "Ti": 1.79}}}, "over_the_voids": {"solution_energy_eV": {"count": 6, "mean": {"r²SCAN": 0.69, "PBEsol": 0.47, "RPBE": 0.83}, "r²SCAN's_range": [-0.51, 1.33], "r²SCAN's_standard_error": 0.27, "methods'_agreement_beyond_0.05_eV": {"on_each_member's_sign": {"agree": 6, "disagree": 0}, "on_each_pair's_order": {"agree": 15, "disagree": 0}}}, "barrier_eV": {"count": 6, "mean": {"r²SCAN": 1.09, "PBEsol": 1.07, "RPBE": 1.0}, "r²SCAN's_range": [1.84], "r²SCAN's_standard_error": 0.23, "methods'_agreement_beyond_0.05_eV": {"on_each_member's_sign": {"agree": 6, "disagree": 0}, "on_each_pair's_order": {"agree": 15, "disagree": 0}}}, "top_over_the_element_eV": {"count": 6, "mean": {"r²SCAN": 1.78, "PBEsol": 1.54, "RPBE": 1.82}, "r²SCAN's_range": [0.1, 2.71], "r²SCAN's_standard_error": 0.4, "methods'_agreement_beyond_0.05_eV": {"on_each_member's_sign": {"agree": 5, "disagree": 1}, "on_each_pair's_order": {"agree": 14, "disagree": 0, "too_close_to_tell": 1}}}}, "voids": [{"cell": 1, "solution_energy_eV": {"r²SCAN": 1.16, "PBEsol": 0.93, "RPBE": 1.27}, "barrier_eV": {"r²SCAN": 0.94, "PBEsol": 0.81, "RPBE": 0.79}, "top_over_the_element_eV": {"r²SCAN": 2.1, "PBEsol": 1.74, "RPBE": 2.06}, "end_over_start_eV": {"r²SCAN": 0.34, "PBEsol": 0.23, "RPBE": 0.24}, "log10_of_the_hop's_rate_per_s": {"100 °C": {"r²SCAN": 0.2, "PBEsol": 1.9, "RPBE": 2.3, "spread": 2.1}, "400 °C": {"r²SCAN": 6.1, "PBEsol": 7.1, "RPBE": 7.3, "spread": 1.2}}, "in_r²SCAN": {"start's_distance_from_the_void_Å": 1.3, "at_the_start": {"neighbours": {"N": {"count": 3, "shortest_Å": 1.94, "mean_Å": 2.07}, "Si": {"count": 1, "shortest_Å": 2.81, "mean_Å": 2.81}, "Ti": {"count": 6, "shortest_Å": 2.58, "mean_Å": 2.9}}, "charge_e": 0.61, "volume_Å³": 12.4, "moment_μB": 0.0, "atoms_near": "N -0.60 1.84 -0.01; N 0.92 -1.54 -1.13; N -1.15 -1.24 1.34; N -1.74 -0.65 -1.70; Ti -0.56 -2.52 -0.08; N 2.33 1.02 -0.75; Ti -1.61 0.93 1.94; Ti -2.21 1.40 -1.01; Si 2.25 -0.48 -1.62; Ti 1.15 2.83 -0.07; Ti -0.19 -0.82 -3.00; Ti -2.91 -1.15 0.00; N 0.06 1.37 2.96; N -3.36 0.76 0.49; Si 3.27 1.16 0.75"}, "host_atoms_displaced_over_1_Å_at_the_start": {}, "rise_in_the_cell's_pressure_on_insertion_GPa": 0.53, "estimated_change_at_a_relaxed_volume_eV": {"solution_energy": -0.01, "barrier": -0.01}, "at_the_top": {"neighbours": {"N": {"count": 2, "shortest_Å": 1.91, "mean_Å": 1.99}, "Si": {"count": 1, "shortest_Å": 2.57, "mean_Å": 2.57}, "Ti": {"count": 4, "shortest_Å": 2.52, "mean_Å": 2.73}}, "charge_e": 0.4, "volume_Å³": 13.3, "moment_μB": 0.0, "atoms_near": "N -0.92 0.85 1.44; N 1.97 -0.14 0.63; Ti 0.85 1.87 1.45; Ti -0.51 -1.99 -1.53; Si 1.95 -1.65 -0.28; Ti -2.55 0.34 0.51; N -0.53 -0.28 -2.57; N -2.00 -1.81 -0.13; N 0.65 -2.81 0.10; N 1.76 -1.57 -1.98; N 1.25 2.93 -0.18; Si 1.20 -0.32 -2.96; Ti 2.79 1.35 -0.89; N 1.70 1.30 -2.58"}, "moving_most_across_the_top": "the guest", "at_the_end": {"neighbours": {"N": {"count": 3, "shortest_Å": 1.95, "mean_Å": 2.08}, "Ti": {"count": 7, "shortest_Å": 2.56, "mean_Å": 2.87}}, "charge_e": 0.45, "volume_Å³": 12.3, "moment_μB": 0.0}, "jump_Å": 3.09, "neighbours_left_behind": 6, "other_atoms_that_moved_over_1_Å": [], "band": [[0.0, 0.0], [0.6, 0.12], [1.2, 0.6], [1.9, 0.92], [2.4, 0.61], [2.7, 0.39], [3.1, 0.32]], "other_bands'_tops_eV": ["0.92", "1.21 (unfinished)", "1.51 (unfinished)", "1.63 (unfinished)"], "moved_with_spin": false, "rise_in_the_cell's_pressure_from_start_to_top_GPa": 0.23}}, {"cell": 1, "solution_energy_eV": {"r²SCAN": 0.87, "PBEsol": 0.69, "RPBE": 1.04}, "barrier_eV": {"r²SCAN": 1.84, "PBEsol": 1.78, "RPBE": 1.67}, "top_over_the_element_eV": {"r²SCAN": 2.71, "PBEsol": 2.48, "RPBE": 2.71}, "end_over_start_eV": {"r²SCAN": 0.28, "PBEsol": 0.23, "RPBE": 0.22}, "log10_of_the_hop's_rate_per_s": {"100 °C": {"r²SCAN": -11.9, "PBEsol": -11.2, "RPBE": -9.7, "spread": 2.2}, "400 °C": {"r²SCAN": -0.6, "PBEsol": -0.2, "RPBE": 0.6, "spread": 1.2}}, "in_r²SCAN": {"start's_distance_from_the_void_Å": 0.2, "at_the_start": {"neighbours": {"N": {"count": 3, "shortest_Å": 2.02, "mean_Å": 2.12}, "Si": {"count": 1, "shortest_Å": 2.74, "mean_Å": 2.74}, "Ti": {"count": 7, "shortest_Å": 2.83, "mean_Å": 3.08}}, "charge_e": 0.58, "volume_Å³": 12.4, "moment_μB": 0.0, "atoms_near": "N -0.13 -1.96 -0.49; N 0.68 0.96 1.69; N 0.88 1.29 -1.68; N -2.16 0.27 -1.38; Si 2.32 0.45 -1.38; N -0.78 2.63 0.29; Ti -1.67 -1.54 -1.68; Ti -1.50 1.51 1.96; Ti 1.70 -2.34 0.40; N 2.35 -1.29 -1.29; Ti -0.68 0.96 -2.87; N 0.60 -2.17 2.18; Si 2.46 1.09 1.65; Ti -1.20 -2.80 0.99; N 3.20 0.71 0.15; Ti 0.79 -0.55 3.14; Ti -2.39 2.21 -0.75; Ti 1.01 -2.53 -2.10; Ti 0.81 3.07 1.36; N -2.82 -2.14 -0.04; N -0.33 -1.19 -3.34; Ti 0.25 3.33 -1.29"}, "host_atoms_displaced_over_1_Å_at_the_start": {}, "rise_in_the_cell's_pressure_on_insertion_GPa": 0.17, "estimated_change_at_a_relaxed_volume_eV": {"solution_energy": 0.0, "barrier": -0.03}, "at_the_top": {"neighbours": {"N": {"count": 4, "shortest_Å": 2.0, "mean_Å": 2.04}, "Si": {"count": 1, "shortest_Å": 2.31, "mean_Å": 2.31}, "Ti": {"count": 5, "shortest_Å": 2.51, "mean_Å": 2.78}}, "charge_e": 0.55, "volume_Å³": 11.9, "moment_μB": 0.0, "atoms_near": "N -0.77 -1.39 1.21; N -0.99 -0.34 -1.71; N 1.87 -0.47 0.72; N 0.40 2.06 -0.03; Si 1.85 1.30 0.48; Ti -2.37 -0.84 0.08; Ti -1.34 1.74 -1.24; Ti 0.22 -2.56 -0.03; Ti 1.11 -1.61 2.20; N -2.83 0.97 0.35; Ti -0.27 -1.58 -2.96; N 3.15 1.34 -0.65"}, "moving_most_across_the_top": "the guest", "at_the_end": {"neighbours": {"N": {"count": 3, "shortest_Å": 1.94, "mean_Å": 2.07}, "Si": {"count": 1, "shortest_Å": 2.82, "mean_Å": 2.82}, "Ti": {"count": 6, "shortest_Å": 2.59, "mean_Å": 2.9}}, "charge_e": 0.6, "volume_Å³": 12.4, "moment_μB": 0.0}, "jump_Å": 4.84, "neighbours_left_behind": 9, "other_atoms_that_moved_over_1_Å": [], "band": [[0.0, 0.0], [0.6, 0.33], [1.3, 1.43], [2.0, 1.82], [2.6, 1.69], [3.2, 1.51], [3.7, 1.15], [4.3, 0.53], [4.8, 0.29]], "other_bands'_tops_eV": ["1.82", "1.97 (unfinished)", "2.35 (unfinished)", "2.48 (unfinished)"], "moved_with_spin": false, "rise_in_the_cell's_pressure_from_start_to_top_GPa": 1.06}}, {"cell": 2, "solution_energy_eV": {"r²SCAN": -0.51, "PBEsol": -0.65, "RPBE": -0.31}, "barrier_eV": {"r²SCAN": 0.61, "PBEsol": 0.56, "RPBE": 0.48}, "top_over_the_element_eV": {"r²SCAN": 0.1, "PBEsol": -0.08, "RPBE": 0.17}, "end_over_start_eV": {"r²SCAN": 0.46, "PBEsol": 0.39, "RPBE": 0.39}, "log10_of_the_hop's_rate_per_s": {"100 °C": {"r²SCAN": 4.7, "PBEsol": 5.3, "RPBE": 6.4, "spread": 1.7}, "400 °C": {"r²SCAN": 8.6, "PBEsol": 8.9, "RPBE": 9.6, "spread": 1.0}}, "host_settled_by_eV": {"r²SCAN": 0.22}, "in_r²SCAN": {"start's_distance_from_the_void_Å": 2.0, "at_the_start": {"neighbours": {"N": {"count": 2, "shortest_Å": 1.88, "mean_Å": 1.95}, "Si": {"count": 1, "shortest_Å": 2.19, "mean_Å": 2.19}, "Ti": {"count": 6, "shortest_Å": 2.63, "mean_Å": 2.88}}, "charge_e": 0.07, "volume_Å³": 14.7, "moment_μB": 0.0, "atoms_near": "N 0.35 -1.19 1.42; N -1.90 -0.32 -0.59; Si 0.63 2.02 -0.57; N 0.63 -1.80 -1.80; Ti -1.77 -1.60 1.11; Ti 1.39 -0.07 -2.27; Ti 0.76 -2.80 0.09; Ti -1.36 -1.80 -1.87; Ti 2.26 -0.53 1.86; N -0.85 2.66 -1.23; Ti -2.25 1.33 -1.79; N 1.64 1.98 -2.06; N 1.02 3.06 0.72; N -1.30 -3.14 -0.17; Si 3.40 -0.94 -0.38"}, "host_atoms_displaced_over_1_Å_at_the_start": {"Ti": 1}, "rise_in_the_cell's_pressure_on_insertion_GPa": 0.7, "estimated_change_at_a_relaxed_volume_eV": {"solution_energy": -0.01, "barrier": 0.01}, "at_the_top": {"neighbours": {"N": {"count": 1, "shortest_Å": 1.94, "mean_Å": 1.94}, "Si": {"count": 1, "shortest_Å": 2.34, "mean_Å": 2.34}, "Ti": {"count": 4, "shortest_Å": 2.68, "mean_Å": 2.85}}, "charge_e": 0.16, "volume_Å³": 15.2, "moment_μB": 0.0, "atoms_near": "N 0.76 -1.61 -0.78; Si -2.23 0.46 0.54; N 2.22 0.54 0.97; Ti -1.37 -2.00 -1.13; N -0.07 -0.27 2.67; Ti 2.64 -0.99 -0.24; Ti 1.01 1.45 2.24; Ti 0.74 -2.83 0.76; Si 0.97 1.40 -2.57; N 1.38 2.59 -1.38; N -1.60 -0.78 -2.73; Ti -0.22 3.39 -0.15; Ti 1.97 -1.13 2.63; Si -1.78 2.34 1.86; N -1.27 -3.19 0.74"}, "moving_most_across_the_top": "the guest", "at_the_end": {"neighbours": {"N": {"count": 2, "shortest_Å": 1.98, "mean_Å": 1.99}, "Si": {"count": 1, "shortest_Å": 2.32, "mean_Å": 2.32}, "Ti": {"count": 6, "shortest_Å": 2.63, "mean_Å": 2.85}}, "charge_e": 0.2, "volume_Å³": 14.4, "moment_μB": 0.0}, "jump_Å": 2.81, "neighbours_left_behind": 6, "other_atoms_that_moved_over_1_Å": [], "band": [[0.0, 0.0], [0.5, 0.2], [1.0, 0.38], [1.5, 0.36], [1.8, 0.46], [2.2, 0.58], [2.5, 0.52], [2.8, 0.41]], "other_bands'_tops_eV": ["0.58", "1.59 (unfinished)"], "moved_with_spin": false, "rise_in_the_cell's_pressure_from_start_to_top_GPa": -0.32}}, {"cell": 2, "solution_energy_eV": {"r²SCAN": 1.33, "PBEsol": 1.1, "RPBE": 1.41}, "barrier_eV": {"r²SCAN": 1.22, "PBEsol": 1.28, "RPBE": 1.2}, "top_over_the_element_eV": {"r²SCAN": 2.55, "PBEsol": 2.38, "RPBE": 2.61}, "end_over_start_eV": {"r²SCAN": -1.23, "PBEsol": -1.51, "RPBE": -1.13}, "log10_of_the_hop's_rate_per_s": {"100 °C": {"r²SCAN": -3.6, "PBEsol": -4.4, "RPBE": -3.3, "spread": 1.1}, "400 °C": {"r²SCAN": 4.0, "PBEsol": 3.5, "RPBE": 4.2, "spread": 0.7}}, "in_r²SCAN": {"start's_distance_from_the_void_Å": 1.1, "at_the_start": {"neighbours": {"N": {"count": 2, "shortest_Å": 1.89, "mean_Å": 1.92}, "Si": {"count": 1, "shortest_Å": 2.73, "mean_Å": 2.73}, "Ti": {"count": 7, "shortest_Å": 2.48, "mean_Å": 2.76}}, "charge_e": 0.16, "volume_Å³": 12.9, "moment_μB": 0.0}, "host_atoms_displaced_over_1_Å_at_the_start": {}, "rise_in_the_cell's_pressure_on_insertion_GPa": 0.67, "estimated_change_at_a_relaxed_volume_eV": {"solution_energy": -0.01, "barrier": 0.0}, "at_the_top": {"neighbours": {"N": {"count": 3, "shortest_Å": 1.98, "mean_Å": 2.07}, "Ti": {"count": 8, "shortest_Å": 2.37, "mean_Å": 2.77}}, "charge_e": -0.17, "volume_Å³": 14.7, "moment_μB": 0.0, "atoms_near": "N -1.30 0.85 -1.22; N -1.31 -0.36 1.52; N -0.38 -1.67 -1.39; Ti -0.61 1.63 1.61; Ti 1.78 -1.35 -1.06; Ti 0.40 -1.38 2.07; Ti -2.20 -1.03 -0.73; Ti -0.02 0.34 -2.55; N 1.48 -2.66 0.62; Ti 2.55 0.59 1.68; N 3.12 -0.28 -0.10; Ti -0.85 2.76 -1.38; N 1.09 1.79 2.54; Ti -0.55 -3.30 0.10; N 1.94 -0.09 -2.79; N -1.50 3.12 0.71"}, "moving_most_across_the_top": "Ti, 2.5 Å from the guest", "at_the_end": {"neighbours": {"N": {"count": 3, "shortest_Å": 1.87, "mean_Å": 1.91}, "Ti": {"count": 7, "shortest_Å": 2.62, "mean_Å": 2.78}}, "charge_e": 0.31, "volume_Å³": 13.7, "moment_μB": 0.0}, "jump_Å": 2.14, "neighbours_left_behind": 4, "other_atoms_that_moved_over_1_Å": ["Ti 2.3", "Ti 1.5", "Si 1.1", "N 1.0"], "band": [[0.0, 0.0], [0.3, 0.38], [0.8, 1.0], [1.3, 1.23], [1.5, 0.89], [1.6, 0.78], [1.6, 0.54], [1.7, -0.01], [2.0, -0.62], [2.1, -0.86], [2.1, -1.18]], "other_bands'_tops_eV": ["1.35", "1.62 (unfinished)", "1.62 (unfinished)", "1.65 (unfinished)", "1.54 (unfinished)"], "moved_with_spin": false, "rise_in_the_cell's_pressure_from_start_to_top_GPa": 0.12}}, {"cell": 3, "barrier_eV": {"PBEsol": 0.36, "RPBE": 0.39}, "end_over_start_eV": {"RPBE": 0.24}, "log10_of_the_hop's_rate_per_s": {"100 °C": {"r²SCAN": 7.8, "PBEsol": 8.1, "RPBE": 7.6, "spread": 0.5}, "400 °C": {"r²SCAN": 10.3, "PBEsol": 10.5, "RPBE": 10.2, "spread": 0.3}}, "host_settled_by_eV": {"r²SCAN": 0.03}, "in_r²SCAN": {"start's_distance_from_the_void_Å": 1.4, "at_the_start": {"neighbours": {"N": {"count": 2, "shortest_Å": 1.85, "mean_Å": 1.88}, "Si": {"count": 1, "shortest_Å": 2.87, "mean_Å": 2.87}, "Ti": {"count": 7, "shortest_Å": 2.64, "mean_Å": 2.92}}, "charge_e": 0.38, "volume_Å³": 13.9, "moment_μB": 0.0, "atoms_near": "N 0.89 0.89 -1.36; N -0.89 -0.44 1.65; N -0.84 -2.15 -1.01; Ti -1.01 -2.26 0.94; Ti 1.18 2.39 0.28; Ti -0.62 -0.78 -2.59; Si -1.05 1.08 2.44; Ti 1.15 -2.54 -0.89; Ti 2.73 0.32 -1.06; N 0.87 -2.52 1.31; N -0.73 2.46 1.50; N 1.80 0.35 2.34; Ti 2.53 -1.26 1.34; Ti 0.58 -0.99 3.15; N 1.15 -1.63 -2.81; Ti 0.04 2.37 -2.52"}, "host_atoms_displaced_over_1_Å_at_the_start": {}, "rise_in_the_cell's_pressure_on_insertion_GPa": 0.58, "estimated_change_at_a_relaxed_volume_eV": {"solution_energy": -0.02, "barrier": 0.02}, "at_the_top": {"neighbours": {"N": {"count": 3, "shortest_Å": 1.9, "mean_Å": 2.18}, "Si": {"count": 1, "shortest_Å": 2.74, "mean_Å": 2.74}, "Ti": {"count": 7, "shortest_Å": 2.59, "mean_Å": 2.9}}, "charge_e": 0.28, "volume_Å³": 13.3, "moment_μB": 0.0, "atoms_near": "N 1.70 -0.21 -0.84; N 0.48 1.36 1.70; N -2.26 0.79 -0.20; N 0.29 -1.51 2.04; Ti -2.27 -1.09 -0.62; Si 0.15 0.02 2.73; Ti 2.44 1.23 0.48; Ti -1.74 1.50 1.56; N -0.61 1.85 -1.99; Ti 0.67 -1.65 -2.18; Ti 1.31 1.30 -2.29; Ti 0.17 -3.05 0.92; N -1.48 -1.54 -2.41; Ti 0.22 3.20 -0.43; N -2.58 -1.96 1.07; N -1.53 -0.05 3.10; N 0.45 -3.34 -0.98; N 2.22 2.66 -0.94"}, "moving_most_across_the_top": "the guest", "at_the_end": {"neighbours": {"N": {"count": 3, "shortest_Å": 1.93, "mean_Å": 2.05}, "Ti": {"count": 8, "shortest_Å": 2.6, "mean_Å": 2.89}}, "charge_e": 0.42, "volume_Å³": 12.3, "moment_μB": 0.0}, "jump_Å": 2.16, "neighbours_left_behind": 7, "other_atoms_that_moved_over_1_Å": [], "band": [[0.0, 0.0], [0.5, 0.09], [0.9, 0.07], [1.2, 0.14], [1.6, 0.29], [1.9, 0.22], [2.2, 0.16]], "other_bands'_tops_eV": ["0.29", "0.46 (unfinished)", "1.54 (unfinished)"], "proposed_paths_that_gave_no_band": 1, "moved_with_spin": false, "rise_in_the_cell's_pressure_from_start_to_top_GPa": -0.72}}, {"cell": 3, "solution_energy_eV": {"r²SCAN": 0.52, "PBEsol": 0.25, "RPBE": 0.67}, "barrier_eV": {"r²SCAN": 1.58, "PBEsol": 1.61, "RPBE": 1.44}, "top_over_the_element_eV": {"r²SCAN": 2.1, "PBEsol": 1.85, "RPBE": 2.11}, "end_over_start_eV": {"r²SCAN": 1.11, "RPBE": 1.01}, "log10_of_the_hop's_rate_per_s": {"100 °C": {"r²SCAN": -8.4, "PBEsol": -8.9, "RPBE": -6.6, "spread": 2.3}, "400 °C": {"r²SCAN": 1.3, "PBEsol": 1.1, "RPBE": 2.3, "spread": 1.2}}, "in_r²SCAN": {"start's_distance_from_the_void_Å": 0.9, "at_the_start": {"neighbours": {"N": {"count": 2, "shortest_Å": 2.11, "mean_Å": 2.17}, "Si": {"count": 2, "shortest_Å": 2.81, "mean_Å": 2.83}, "Ti": {"count": 6, "shortest_Å": 2.54, "mean_Å": 2.83}}, "charge_e": -0.26, "volume_Å³": 16.1, "moment_μB": 0.0, "atoms_near": "N 0.06 2.09 0.30; N 2.13 -0.36 0.49; Ti 2.04 1.51 0.09; Ti 1.66 -1.68 -1.09; Ti -2.62 -0.44 0.34; Ti -0.47 -2.53 1.07; Si 1.07 0.41 -2.57; Si -1.60 2.21 0.85; N 0.21 -1.37 2.58; N -2.18 0.89 1.97; Ti -0.65 0.30 3.04; N 0.32 -1.21 -2.91; N -2.66 -1.02 -1.51; N -2.67 1.79 -0.50; Ti -1.26 -2.20 -2.07; N 0.22 1.94 -2.78; Ti 2.17 -1.69 2.00; N 1.44 -3.09 0.53"}, "host_atoms_displaced_over_1_Å_at_the_start": {}, "rise_in_the_cell's_pressure_on_insertion_GPa": -0.46, "estimated_change_at_a_relaxed_volume_eV": {"solution_energy": 0.0, "barrier": -0.01}, "at_the_top": {"neighbours": {"N": {"count": 2, "shortest_Å": 1.98, "mean_Å": 2.04}, "Si": {"count": 1, "shortest_Å": 2.55, "mean_Å": 2.55}, "Ti": {"count": 6, "shortest_Å": 2.41, "mean_Å": 2.77}}, "charge_e": -0.28, "volume_Å³": 16.6, "moment_μB": 0.0}, "moving_most_across_the_top": "Ti, 2.5 Å from the guest", "at_the_end": {"neighbours": {"N": {"count": 3, "shortest_Å": 1.83, "mean_Å": 2.0}, "Ti": {"count": 8, "shortest_Å": 2.44, "mean_Å": 2.95}}, "charge_e": 0.26, "volume_Å³": 13.6, "moment_μB": 0.0, "cell's_moment_μB": 0.6}, "jump_Å": 3.5, "neighbours_left_behind": 8, "other_atoms_that_moved_over_1_Å": ["Ti 1.7", "Si 1.6"], "band": [[0.0, 0.0], [0.1, 0.08], [0.8, 0.47], [1.3, 1.16], [1.4, 1.61], [1.5, 1.51], [1.6, 0.9], [1.8, 0.85], [2.4, 1.3], [3.1, 1.32], [3.5, 1.12]], "band's_warnings": ["neb_end_point"], "other_bands'_tops_eV": ["1.97 (unfinished)", "2.10 (unfinished)", "2.48 (unfinished)", "2.49 (unfinished)"], "proposed_paths_that_gave_no_band": 2, "moved_with_spin": false, "rise_in_the_cell's_pressure_from_start_to_top_GPa": 1.22}}], "run_times": ["a search for paths on the learned potential PET-MAD-S 1.6 (121 atoms): 2,165 s on 16 vCPUs (Intel Xeon).", "r²SCAN relaxations and elastic bands in our DFT code, for a guest in a void, 13 runs (121 atoms): 24 to 100 s each on one H200.", "searches for saddles and their ends with a learned potential, and not DFT, 6 runs (121 atoms): 26 to 68 s each on one shared H100.", "searches for lower electronic states, and single points in r²SCAN, PBEsol and RPBE, in our DFT code, 10 runs (120 to 121 atoms): 32 to 235 s each on one H200.", "a search for paths on the learned potential PET-MAD-S 1.6 (121 atoms): 1,271 s on 4 vCPUs (Intel Xeon).", "r²SCAN relaxation of an element's crystal in our DFT code (1 atoms): 9 s on 8 vCPUs (AMD EPYC).", "PBEsol relaxation of an element's crystal in our DFT code (1 atoms): 7 s on 8 vCPUs (AMD EPYC).", "RPBE relaxation of an element's crystal in our DFT code (1 atoms): 8 s on 8 vCPUs (AMD EPYC).", "searches for lower electronic states, and single points in r²SCAN, PBEsol and RPBE, in our DFT code (120 atoms): 41 s on one H100."]}